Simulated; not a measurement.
{"formula": "Sr3AgFe2O8", "space_group": "Pmm2", "property": "magnetic ground state among collinear orders", "method": {"name": "r²SCAN+U (U = 2.5 eV on Fe)", "program": "dft", "known_error": "On oxides and halides with a U in our tests, it told rightly whether a magnet has a net moment or is an antiferromagnet in 158 of 184, missed measured ordered moments by 0.3 μB on average, and gave an order to 10 of 11 that really have none. Its competing phases and elements may have used any of our builds. Put on one zero, their energies agreed within 0.13 meV per atom in nine of ten, but about one magnetic run in fifty ended in another state."}, "notes": ["The moments are spins alone, and a site's is that within a sphere whose radius is about 0.4 of its atom's shortest bond.", "A label such as O3 counts that element's sites, in the structure's order."], "caution": "Some of these results are doubtful; see the notes after them.", "structure": {"cell": {"a": 3.896, "b": 12.167, "c": 3.779}, "sites": [["Ag", "1a", 0, 0, 0], ["Sr", "1d", 0.5, 0.5, 0.4677], ["Sr", "2h", 0.5, 0.1878, 0.4648], ["Fe", "2g", 0, 0.3402, 0.9672], ["O", "1b", 0, 0.5, 0.9675], ["O", "1c", 0.5, 0, 0.1285], ["O", "2g", 0, 0.1674, 0.9586], ["O", "2g", 0, 0.3343, 0.4676], ["O", "2h", 0.5, 0.3368, 0.9694]], "relaxed_in": "r²SCAN+U (U = 2.5 eV on Fe)", "starting_structure": "a calculated one, made by putting other elements into a structure from the Materials Project or the Crystallography Open Database and relaxing it with the learned potential PET-OMat"}, "values": {"magnetic_order": "antiferromagnetic", "kind_of_order_is_decided_in_this_method": true, "net_moment_μB_per_formula_unit": 0.0, "site_moments_μB": {"Fe": [3.56, -3.56], "O3": [0.03, -0.03], "O4": [0.08, -0.08], "O5": [0.07, -0.07]}, "list_of_orders": [{"order": "the ground state's order (spins opposed in none of the Fe–Fe pairs at 3.79 Å, all at 3.88 Å, none at 3.93 Å and all at 8.12 Å)", "energy_meV_per_magnetic_atom": -24}, {"order": "parallel spins", "energy_meV_per_magnetic_atom": 0}, {"order": "spins opposed in none of the Fe–Fe pairs at 3.79 Å, all at 3.88 Å, all at 3.93 Å and all at 8.12 Å", "energy_meV_per_magnetic_atom": 45}, {"order": "spins opposed in none of the Fe–Fe pairs at 3.79 Å, none at 3.88 Å, all at 3.93 Å and all at 8.12 Å", "energy_meV_per_magnetic_atom": 48}, {"order": "spins opposed in all of the Fe–Fe pairs at 3.79 Å, all at 3.88 Å, all at 3.93 Å and none at 8.12 Å", "energy_meV_per_magnetic_atom": 215}]}, "ground_state": {"method": "r²SCAN+U", "program": "dft", "energy_above_hull_meV_per_atom": 24}, "notes_on_the_results": {"notes": ["By their coarse meshes of k-points, the list's energies can be several meV off.", "Spins are parallel out to 3.78 Å, and opposed in 1/3 of the Fe–Fe pairs at 3.89 Å and in 1/3 at 5.43 Å. The spins form alternating (010) layers, 3.9 to 8.3 Å apart. The pairs that O bridges at over 140° are Fe–O–Fe at 3.78 Å (176°), all parallel; and Fe–O–Fe at 3.89 Å (178 to 180°), 1/3 opposed.", "This is the lowest state found from 14 collinear starts. The list's distances and energies, per Fe, are from rougher runs with fewer k-points, on the structure relaxed from parallel spins. With the two compared states relaxed and with the full k-points, this state lies 32 meV per Fe below parallel spins. The list leaves out further states, from +65 up.", "The electrons with a U may settle in several states, and this is the lowest that a search found in this cell.", "The crystal comes out as a metal with its U, which suits insulators: a U favours moments, and an order of charges or orbitals that would open a gap can be missed."]}}